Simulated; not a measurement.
{"material": "CrSi on 3C-SiC(110)", "family": "contacts to silicon carbide", "design": {"semiconductor": "3C-SiC", "face": "(110)", "contact": "CrSi"}, "name": "CrSi on 3C-SiC(110)", "semiconductor": "3C-SiC", "semiconductor_face": "(110)", "contact": "CrSi", "contact_structure": "FeSi type", "contact_space_group": "P2_13", "spin": "collinear, started from parallel moments", "terminating_element": null, "segregated_element": null, "method": "Periodic cells of alternating semiconductor and contact, each with two interfaces and its own orientation of the contact, which takes the strain. The learned potential PET-MAD chose each cell's endings and arrangement. Our DFT code then relaxed all but the semiconductor's middle in r²SCAN (PAW, 480 eV). That build's own runs of the bulk crystals set its energies and levels against tables of the crystals' lattices, energies of formation and HSE06 band edges. Those tables and the comparison with measurements were made beforehand, with older builds of our DFT code. A barrier joins r²SCAN's Fermi level to the bulk's HSE06 band edges through the electrostatic potential in that middle, with spin–orbit coupling in the valence edge. It and the interface energy are means of the cell's two interfaces. The interface energy is against the bulk semiconductor and the strained contact, whose strain energy is r²SCAN's, at the chemical potentials given, which are in the middle of any range that is left free, and against the pure element for any added atoms. What any stress in that crystal adds to their difference is taken out. The comparison with measurements doesn't test that strain energy. The interface energy with no reservoir has each cell at the potentials that favour it least, of those that the two crystals allow. A relaxation has settled once its forces are under 0.12 eV/Å and the next step promises under 0.03 eV, or once they are under 0.35 eV/Å and two steps have gained under 0.03 eV.", "check_against_measurements": {"summary": "This method failed its comparison with measurements on such contacts. Against 8 published barriers of cleanly laid or reacted contacts on bare 6H-SiC, it was 0.39 eV off (root mean square), and 0.18 eV too high on average. Seven more, on oxygen-covered 3C-SiC, were 0.71 eV too low. Over all 15, the difference between two contacts was 0.51 eV off, which is worse than the 0.41 eV of predicting none, and had the right sign in only 12 of 23 pairs that differ by 0.2 eV or more. Most compounds, and interface energies, are unchecked. The calculated gaps are 0.11 to 0.14 eV under the measured ones in Hara's thesis (Kyoto University). So these values are this method's, and aren't known to be a real contact's.", "properties": {}}, "notes": ["with one cell, the barrier is that of the arrangement found, and another search could give a different one", "every interface is clean and at 0 K; the search lets the outer 3 to 4 Å of each crystal mix, which for a reactive metal can take up most or all of the contact, as that may be only 11 Å thick", "the search is short and can miss the lowest arrangement, and the barriers have no image lowering or band bending", "the k-mesh is shifted to leave out the zone's centre, so states at a band's very edge aren't sampled; a negative barrier means that the Fermi level lies in the band, and its size is rough", "VASP supplied the band edges' small steps from the k-mesh to the true extrema, and the spin–orbit shift"], "electron_barrier_eV": 0.66, "hole_barrier_eV": 1.56, "hse06_band_gap_eV": 2.22, "interface_energy_J_per_m2": 2.07, "interface_energy_with_no_reservoir_J_per_m2": 2.32, "values_are": "means over the cells", "cells_without_a_result": 1, "barrier_standard_error_eV": 0.27, "barrier_standard_error_is": "from the 0.27 eV by which such a contact's cells usually scatter", "chemical_potentials_against_the_elements_eV": {"Si": -0.29, "C": -0.42, "Cr": -0.29}, "cells": [{"contact_face": "(110)", "contact_strains_percent": [-5.2, -5.2], "area_angstrom2": 53.6, "formula": "C60Cr24Si90", "electron_barrier_eV": 0.66, "hole_barrier_eV": 1.56, "interface_energy_J_per_m2": 2.07, "rough_electron_barriers_at_the_semiconductors_upper_and_lower_faces_from_the_field_in_its_middle_eV": [0.76, 0.56], "k_mesh": [4, 4, 1], "largest_force_eV_per_angstrom": 0.048, "relaxation_settled": true, "thickest_mixed_layer_angstrom": 0.0, "contact_atoms": 54, "contact_atoms_over_3.6_angstrom_from_the_semiconductors": 36, "structure_from_the_learned_potential": {"lattice_angstrom": [[6.157, 4.354, 0.0], [-6.157, 4.354, 0.0], [-0.739, -1.592, 35.321]], "species": ["Cr", "Cr", "Cr", "Cr", "Si", "Si", "Cr", "Cr", "Si", "Si", "Si", "Si", "Si", "Si", "Si", "Si", "C", "C", "C", "C", "Si", "Si", "Si", "Si", "C", "C", "C", "C", "Si", "Si", "C", "C", "Si", "Si", "C", "C", "Si", "Si", "Si", "C", "Si", "C", "Si", "C", "Si", "C", "Si", "C", "Si", "C", "Si", "C", "Si", "C", "Si", "C", "Si", "C", "Si", "C", "Si", "C", "Si", "C", "Si", "C", "Si", "C", "Si", "C", "Si", "C", "Si", "C", "Si", "C", "Si", "C", "Si", "C", "Si", "C", "Si", "C", "Si", "C", "Si", "C", "Si", "C", "Si", "C", "Si", "C", "Si", "C", "Si", "C", "Si", "C", "Si", "C", "Si", "Si", "C", "C", "Si", "Si", "C", "C", "Si", "C", "Si", "C", "C", "C", "Si", "Si", "C", "C", "Si", "Si", "C", "C", "Si", "Si", "Si", "Si", "C", "C", "C", "C", "Si", "Si", "Si", "Si", "Si", "Si", "Si", "Si", "Cr", "Cr", "Cr", "Cr", "Cr", "Cr", "Cr", "Cr", "Si", "Si", "Si", "Si", "Si", "Si", "Si", "Si", "Cr", "Cr", "Cr", "Cr", "Cr", "Cr", "Cr", "Cr", "Si", "Si", "Si", "Si", "Si", "Si", "Si", "Si", "Cr", "Cr"], "cartesian_positions_angstrom": [[2.464, 4.838, -13.791], [-3.693, 4.838, -13.791], [-2.149, 6.79, -13.606], [-2.149, 2.436, -13.606], [-1.479, 4.675, -13.053], [4.678, 4.675, -13.053], [0.31, 3.448, -12.587], [0.31, 7.801, -12.587], [2.606, 3.346, -11.942], [-3.551, 3.346, -11.943], [1.153, 5.693, -11.873], [1.153, 1.339, -11.874], [-1.292, 6.586, -11.453], [-1.292, 2.232, -11.453], [-0.012, 4.294, -10.09], [-0.012, 8.646, -10.09], [1.522, 5.407, -9.993], [-4.637, 5.409, -9.993], [-1.53, 5.454, -9.974], [-1.528, 1.101, -9.974], [3.079, 4.397, -9.93], [-3.08, 4.397, -9.93], [1.533, 6.536, -8.503], [1.532, 2.183, -8.502], [-0.007, 7.608, -8.496], [-0.008, 3.254, -8.497], [-3.07, 3.259, -8.45], [3.087, 3.259, -8.451], [-1.534, 6.534, -8.437], [-1.534, 2.179, -8.437], [1.54, 5.448, -6.947], [1.538, 1.095, -6.947], [0.004, 0.001, -6.944], [0.004, 4.356, -6.945], [-1.54, 5.436, -6.919], [-1.539, 1.083, -6.918], [-3.084, 4.354, -6.915], [3.074, 4.354, -6.915], [1.538, 6.529, -5.394], [0.001, 3.268, -5.399], [-1.538, 6.531, -5.384], [-3.08, 3.263, -5.385], [-1.537, 2.178, -5.383], [3.076, 3.263, -5.384], [1.536, 2.175, -5.394], [0.002, 7.62, -5.398], [-3.079, 4.354, -3.848], [1.539, 5.442, -3.848], [0.0, 0.0, -3.848], [-1.539, 5.442, -3.848], [0.0, 4.354, -3.848], [-1.539, 1.088, -3.848], [3.079, 4.354, -3.848], [1.539, 1.088, -3.848], [-1.539, 6.531, -2.309], [-3.079, 3.265, -2.309], [1.539, 2.177, -2.309], [0.0, 7.619, -2.309], [1.539, 6.531, -2.309], [0.0, 3.265, -2.309], [-1.539, 2.177, -2.309], [3.079, 3.265, -2.309], [-6.157, 4.354, -0.77], [-1.539, 5.442, -0.77], [3.079, 4.354, -0.77], [1.539, 1.088, -0.77], [-3.079, 4.354, -0.77], [1.539, 5.442, -0.77], [-0.0, 4.354, -0.77], [-1.539, 1.088, -0.77], [1.539, 2.177, 0.77], [0.0, 7.619, 0.77], [-1.539, 2.177, 0.77], [3.079, 3.265, 0.77], [-1.539, 6.531, 0.77], [-3.079, 3.265, 0.77], [1.539, 6.531, 0.77], [-0.0, 3.265, 0.77], [3.079, 4.354, 2.309], [1.539, 1.088, 2.309], [0.0, 4.354, 2.309], [-1.539, 1.088, 2.309], [-6.157, 4.354, 2.309], [-1.539, 5.442, 2.309], [-3.079, 4.354, 2.309], [1.539, 5.442, 2.309], [-1.539, 2.177, 3.848], [3.079, 3.265, 3.848], [1.539, 6.531, 3.848], [-0.0, 3.265, 3.848], [1.539, 2.177, 3.848], [-0.0, 7.619, 3.848], [-1.539, 6.531, 3.848], [-3.079, 3.265, 3.848], [0.001, 4.352, 5.394], [-1.538, 1.087, 5.386], [-3.08, 4.354, 5.385], [1.538, 5.442, 5.394], [3.078, 4.354, 5.385], [-4.619, 5.442, 5.394], [0.001, -0.002, 5.394], [-1.538, 5.441, 5.386], [-1.537, 6.528, 6.925], [-1.536, 2.174, 6.925], [3.077, 3.262, 6.918], [-3.08, 3.261, 6.917], [1.537, 2.174, 6.942], [1.537, 6.528, 6.942], [0.001, 7.62, 6.942], [0.002, 3.266, 6.941], [-3.082, 4.353, 8.447], [-1.538, 5.439, 8.46], [3.075, 4.353, 8.448], [-1.538, 1.084, 8.459], [1.539, 1.088, 8.496], [1.537, 5.441, 8.494], [0.004, -0.001, 8.49], [0.004, 4.352, 8.49], [-3.086, 3.25, 9.963], [3.071, 3.25, 9.963], [-1.53, 6.545, 9.987], [-1.531, 2.191, 9.987], [0.008, 7.605, 10.037], [0.008, 3.251, 10.037], [1.532, 6.522, 10.061], [1.532, 2.169, 10.062], [-3.067, 4.383, 11.43], [3.089, 4.383, 11.43], [-1.512, 1.08, 11.448], [-1.512, 5.433, 11.448], [-4.628, 5.413, 11.598], [1.529, 5.413, 11.598], [-0.017, 8.656, 11.615], [-0.017, 4.302, 11.615], [-1.257, 1.554, 13.256], [-1.257, 5.908, 13.256], [3.471, 3.378, 13.446], [-2.686, 3.378, 13.446], [1.329, 1.424, 13.506], [1.329, 5.778, 13.506], [-0.338, 8.144, 14.153], [-0.338, 3.79, 14.153], [-4.409, 3.476, 14.947], [1.748, 3.476, 14.947], [-2.882, 5.311, 14.961], [3.275, 5.311, 14.961], [-0.258, 5.998, 15.587], [-0.258, 1.644, 15.587], [-2.131, 3.132, 15.9], [4.026, 3.132, 15.9], [0.233, 8.2, 16.637], [0.233, 3.846, 16.637], [1.869, 1.857, 16.755], [1.869, 6.211, 16.755], [-1.806, 5.279, 17.307], [4.351, 5.279, 17.307], [-3.642, 4.064, 17.551], [2.515, 4.064, 17.551], [-1.232, 2.96, 18.277], [-1.232, 7.314, 18.277], [0.257, 0.994, 18.428], [0.257, 5.348, 18.428], [2.705, 1.826, 19.02], [2.705, 6.179, 19.02], [0.926, 3.221, 19.172], [0.926, 7.575, 19.172], [3.419, 3.98, 19.779], [-2.738, 3.98, 19.779], [-1.262, 1.784, 20.284], [-1.262, 6.138, 20.284], [1.161, 1.153, 20.745], [1.161, 5.507, 20.745], [5.688, 3.995, 20.886], [-0.469, 3.995, 20.886]]}, "structure_relaxed_in_r2scan": {"lattice_angstrom": [[6.157, 4.354, 0.0], [-6.157, 4.354, 0.0], [-0.62, -1.473, 35.479]], "species": ["Cr", "Cr", "Cr", "Cr", "Si", "Si", "Cr", "Cr", "Si", "Si", "Si", "Si", "Si", "Si", "Si", "Si", "C", "C", "C", "C", "Si", "Si", "Si", "Si", "C", "C", "C", "C", "Si", "Si", "C", "C", "Si", "Si", "C", "C", "Si", "Si", "Si", "C", "Si", "C", "Si", "C", "Si", "C", "Si", "C", "Si", "C", "Si", "C", "Si", "C", "Si", "C", "Si", "C", "Si", "C", "Si", "C", "Si", "C", "Si", "C", "Si", "C", "Si", "C", "Si", "C", "Si", "C", "Si", "C", "Si", "C", "Si", "C", "Si", "C", "Si", "C", "Si", "C", "Si", "C", "Si", "C", "Si", "C", "Si", "C", "Si", "C", "Si", "C", "Si", "C", "Si", "C", "Si", "Si", "C", "C", "Si", "Si", "C", "C", "Si", "C", "Si", "C", "C", "C", "Si", "Si", "C", "C", "Si", "Si", "C", "C", "Si", "Si", "Si", "Si", "C", "C", "C", "C", "Si", "Si", "Si", "Si", "Si", "Si", "Si", "Si", "Cr", "Cr", "Cr", "Cr", "Cr", "Cr", "Cr", "Cr", "Si", "Si", "Si", "Si", "Si", "Si", "Si", "Si", "Cr", "Cr", "Cr", "Cr", "Cr", "Cr", "Cr", "Cr", "Si", "Si", "Si", "Si", "Si", "Si", "Si", "Si", "Cr", "Cr"], "cartesian_positions_angstrom": [[2.409, 4.817, -13.798], [-3.748, 4.817, -13.798], [-2.217, 6.736, -13.617], [-2.217, 2.382, -13.617], [-1.568, 4.625, -13.053], [4.589, 4.625, -13.053], [0.267, 3.459, -12.584], [0.267, 7.812, -12.584], [2.573, 3.335, -11.958], [-3.584, 3.335, -11.958], [1.129, 5.662, -11.872], [1.129, 1.308, -11.872], [-1.297, 6.546, -11.478], [-1.297, 2.193, -11.478], [-0.014, 4.297, -10.084], [-0.014, 8.65, -10.084], [1.521, 5.404, -9.982], [-4.636, 5.404, -9.982], [-1.536, 5.46, -9.972], [-1.536, 1.106, -9.972], [3.071, 4.394, -9.933], [-3.086, 4.394, -9.933], [1.532, 6.536, -8.495], [1.531, 2.182, -8.495], [-0.009, 7.607, -8.488], [-0.009, 3.253, -8.488], [-3.071, 3.261, -8.444], [3.085, 3.261, -8.443], [-1.538, 6.534, -8.436], [-1.537, 2.18, -8.436], [1.539, 5.445, -6.942], [1.539, 1.092, -6.942], [0.004, 0.002, -6.944], [0.002, 4.356, -6.944], [-1.541, 5.436, -6.917], [-1.539, 1.081, -6.917], [-3.083, 4.354, -6.915], [3.075, 4.355, -6.915], [1.537, 6.528, -5.393], [0.001, 3.266, -5.397], [-1.538, 6.531, -5.384], [-3.081, 3.263, -5.383], [-1.538, 2.177, -5.384], [3.077, 3.263, -5.383], [1.537, 2.175, -5.392], [0.001, 7.62, -5.397], [-3.079, 4.354, -3.848], [1.539, 5.442, -3.848], [0.0, 0.0, -3.848], [-1.539, 5.442, -3.848], [0.0, 4.354, -3.848], [-1.539, 1.088, -3.848], [3.079, 4.354, -3.848], [1.539, 1.088, -3.848], [-1.539, 6.531, -2.309], [-3.079, 3.265, -2.309], [1.539, 2.177, -2.309], [0.0, 7.619, -2.309], [1.539, 6.531, -2.309], [0.0, 3.265, -2.309], [-1.539, 2.177, -2.309], [3.079, 3.265, -2.309], [-6.157, 4.354, -0.77], [-1.539, 5.442, -0.77], [3.079, 4.354, -0.77], [1.539, 1.088, -0.77], [-3.079, 4.354, -0.77], [1.539, 5.442, -0.77], [0.0, 4.354, -0.77], [-1.539, 1.088, -0.77], [1.539, 2.177, 0.77], [0.0, 7.619, 0.77], [-1.539, 2.177, 0.77], [3.079, 3.265, 0.77], [-1.539, 6.531, 0.77], [-3.079, 3.265, 0.77], [1.539, 6.531, 0.77], [0.0, 3.265, 0.77], [3.079, 4.354, 2.309], [1.539, 1.088, 2.309], [0.0, 4.354, 2.309], [-1.539, 1.088, 2.309], [-6.157, 4.354, 2.309], [-1.539, 5.442, 2.309], [-3.079, 4.354, 2.309], [1.539, 5.442, 2.309], [-1.539, 2.177, 3.848], [3.079, 3.265, 3.848], [1.539, 6.531, 3.848], [0.0, 3.265, 3.848], [1.539, 2.177, 3.848], [0.0, 7.619, 3.848], [-1.539, 6.531, 3.848], [-3.079, 3.265, 3.848], [0.001, 4.353, 5.392], [-1.539, 1.087, 5.383], [-3.08, 4.353, 5.386], [1.538, 5.443, 5.393], [3.077, 4.354, 5.385], [-4.618, 5.443, 5.393], [0.001, -0.0, 5.392], [-1.539, 5.441, 5.384], [-1.538, 6.529, 6.922], [-1.537, 2.176, 6.921], [3.078, 3.264, 6.92], [-3.08, 3.263, 6.92], [1.538, 2.177, 6.938], [1.536, 6.531, 6.938], [-0.0, 7.621, 6.938], [0.001, 3.267, 6.938], [-3.083, 4.357, 8.449], [-1.54, 5.441, 8.455], [3.075, 4.357, 8.45], [-1.54, 1.088, 8.454], [1.539, 1.09, 8.489], [1.54, 5.444, 8.489], [0.003, 0.003, 8.484], [0.004, 4.357, 8.484], [-3.087, 3.26, 9.97], [3.07, 3.259, 9.971], [-1.535, 6.546, 9.979], [-1.535, 2.192, 9.979], [0.009, 7.602, 10.024], [0.008, 3.249, 10.024], [1.536, 6.525, 10.05], [1.536, 2.172, 10.05], [-3.07, 4.386, 11.452], [3.087, 4.387, 11.452], [-1.526, 1.08, 11.442], [-1.526, 5.433, 11.442], [-4.623, 5.422, 11.603], [1.534, 5.422, 11.604], [-0.018, 8.665, 11.59], [-0.018, 4.311, 11.59], [-1.215, 1.592, 13.22], [-1.215, 5.946, 13.22], [3.437, 3.368, 13.496], [-2.72, 3.368, 13.496], [1.276, 1.514, 13.496], [1.276, 5.868, 13.496], [-0.321, 8.134, 14.075], [-0.321, 3.78, 14.075], [-4.406, 3.488, 15.035], [1.752, 3.488, 15.035], [-2.804, 5.425, 14.989], [3.353, 5.425, 14.989], [-0.215, 6.072, 15.736], [-0.215, 1.718, 15.736], [-2.09, 3.265, 15.986], [4.067, 3.265, 15.986], [0.244, 8.266, 16.713], [0.244, 3.913, 16.713], [1.923, 1.957, 16.914], [1.923, 6.311, 16.914], [-1.81, 5.437, 17.438], [4.347, 5.437, 17.438], [-3.63, 4.162, 17.61], [2.527, 4.162, 17.61], [-1.223, 3.147, 18.405], [-1.223, 7.501, 18.405], [0.272, 1.063, 18.533], [0.272, 5.417, 18.533], [2.733, 1.967, 19.229], [2.733, 6.321, 19.229], [0.94, 3.331, 19.319], [0.94, 7.684, 19.319], [3.408, 4.117, 19.88], [-2.749, 4.117, 19.88], [-1.216, 1.895, 20.409], [-1.216, 6.249, 20.409], [1.202, 1.238, 20.908], [1.202, 5.591, 20.908], [5.69, 4.113, 21.062], [-0.467, 4.113, 21.062]]}}], "notes_on_the_results": {"notes": ["the search could add or remove atoms at the chemical potentials given, as if from a reservoir, and the interface energy includes what that gained; had the two crystals been their only source, with pure elements left over, the same cells would give 2.32 J/m², or less if those elements reacted in turn", "the learned potential has no spin; in r²SCAN the moments were started parallel, and some may have turned over; no other start was tried, though another order may lie lower, and the real crystal may be antiferromagnetic or nonmagnetic"]}, "run_times": ["structure search with the learned potential PET-MAD, 2 runs (169 to 174 atoms): 771 to 1,205 s each on 16 vCPUs (AMD EPYC, Intel Xeon).", "r²SCAN relaxation in our DFT code (174 atoms): 4,568 s on 16 vCPUs (Intel Xeon).", "r²SCAN single point in our DFT code, with no result: 12,302 s on 16 vCPUs (Intel Xeon).", "r²SCAN relaxation of a contact's cell in our DFT code (174 atoms): 396 s on 32 vCPUs (Intel Xeon).", "r²SCAN single point of a contact's cell in our DFT code (174 atoms): 173 s on 60 vCPUs (AMD EPYC).", "r²SCAN single point of the bulk semiconductor in our DFT code (2 atoms): 6 s on 16 vCPUs (Intel Xeon).", "r²SCAN single points of the bulk references in our DFT code, 4 runs (1 to 8 atoms): 5 to 21 s each on 8 vCPUs (Intel Xeon).", "r²SCAN single points of the bulk references in our DFT code (2 atoms): 4 s on 16 vCPUs (AMD EPYC).", "r²SCAN relaxation of the bulk contact, strained and unstrained, in our DFT code (8 atoms): 1,586 s on 4 vCPUs (Intel Xeon)."]}